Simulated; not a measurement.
{"material": "Pd(001) on SrVO₃(110) (cubic perovskite structure)", "family": "metal films on metallic oxides", "design": {"metal": "Pd(001)", "substrate": "SrVO3(110)"}, "interface": "Pd(001) on SrVO₃(110) (cubic perovskite structure)", "metal_structure": "fcc", "model": "A clean film on a clean face, at 0 K. It is strained to a common cell with at least six of its atoms to a layer, and never to a smaller one or a multiple of that, even where the two lattices match, so it usually meets the face at many different sites. The work of adhesion is the work to part them, or twice the metal's surface energy if that is less. The contact angle follows from it by the Young–Dupré equation.", "method": "r²SCAN+rVV10 with PAW at 450 eV, in the DFT code. The learned potential PET-MAD searched for the face's reconstruction and the film's placing, and DFT relaxed the lowest that it found, with the ceramic's lower half held and the film's outer layers rigid. There is no dipole correction. Each material's crystal and surface energy, and an insulator's band edges, were calculated once beforehand, and aren't among this design's timed runs.", "check_against_measurements": {"summary": "No measurement of wetting was found for these crystals, so the values are unchecked. On insulating oxides and halides, the same method's changes were 0.73 J/m² off, against 0.84 for predicting none.", "properties": {}}, "warnings": ["This face is polar, so half of its outermost plane was moved to the slab's other side. A real one may be compensated otherwise."], "caution": "Some of these results are doubtful; see the notes after them.", "work_of_adhesion_J_per_m2": 1.37, "work_to_part_J_per_m2": 1.37, "work_to_part_before_sides_relax_J_per_m2": 1.57, "work_to_part_by_PET_MAD_J_per_m2": 0.93, "given_back_as_sides_relax_J_per_m2": {"film": 0.04, "ceramic": 0.16}, "contact_angle_degrees": 110, "metal_surface_energy_J_per_m2": 2.1, "ceramic_surface_energy_mean_of_both_faces_J_per_m2": 1.66, "first_layer_above_highest_ceramic_atom_angstrom": 1.64, "first_layer_to_nearest_ceramic_atom": {"Pd–O": {"least_angstrom": 2.0, "mean_angstrom": 2.62, "film_atoms": 8, "film_atoms_near_the_least": 4, "near_means_within_angstrom": 0.35}, "Pd–V": {"least_angstrom": 3.03, "mean_angstrom": 3.33, "film_atoms": 8, "film_atoms_near_the_least": 4, "near_means_within_angstrom": 0.35}, "Pd–Sr": {"least_angstrom": 3.17, "mean_angstrom": 3.32, "film_atoms": 8, "film_atoms_near_the_least": 8, "near_means_within_angstrom": 0.35}}, "in_the_top_angstrom_of_a_cell_of_the_bare_face": "1 O", "area_angstrom2": 61.8, "film_principal_strains": [0.0405, -0.019], "angle_as_laid_between_film_shortest_in_plane_bond_and_face_shortest_repeat_degrees": 0.0, "k_mesh": [5, 2, 1], "crystals": ["SrVO₃ is indexed in Pm-3m, with a = 3.818 Å, as DFT relaxed it. It started from the Crystallography Open Database's entry 1512117, which PET-MAD relaxed first."], "structure_relaxed_by_PET_MAD": {"cell_angstrom": [[-5.399, 0.0, 0.0], [0.0, -11.453, 0.0], [0.0, 0.0, 28.988]], "elements": ["O", "O", "O", "V", "V", "V", "O", "O", "O", "Sr", "Sr", "Sr", "O", "O", "O", "O", "O", "O", "V", "V", "V", "O", "O", "O", "Sr", "Sr", "Sr", "O", "O", "O", "O", "O", "O", "V", "V", "V", "O", "O", "O", "Sr", "Sr", "Sr", "O", "O", "O", "O", "O", "O", "V", "V", "V", "O", "O", "O", "Sr", "Sr", "Sr", "O", "O", "O", "Pd", "Pd", "Pd", "Pd", "Pd", "Pd", "Pd", "Pd", "Pd", "Pd", "Pd", "Pd", "Pd", "Pd", "Pd", "Pd", "Pd", "Pd", "Pd", "Pd", "Pd", "Pd", "Pd", "Pd", "Pd", "Pd", "Pd", "Pd", "Pd", "Pd", "Pd", "Pd"], "positions_angstrom": [[-1.288, -5.726, 5.5], [-1.288, -1.908, 5.5], [-1.288, -9.543, 5.5], [-2.525, -5.718, 6.653], [-2.525, -1.9, 6.653], [-2.525, -9.536, 6.653], [-2.823, -7.637, 6.605], [-2.823, -3.819, 6.605], [-2.823, -0.001, 6.605], [-0.014, -7.632, 6.672], [-0.014, -3.814, 6.672], [-0.014, -11.45, 6.672], [-1.47, -5.727, 8.088], [-1.47, -1.909, 8.088], [-1.47, -9.545, 8.088], [-4.181, -5.727, 7.831], [-4.181, -1.909, 7.831], [-4.181, -9.544, 7.831], [-0.019, -5.728, 9.356], [-0.019, -1.91, 9.356], [-0.019, -9.545, 9.356], [-0.011, -7.635, 9.327], [-0.011, -3.817, 9.327], [-0.011, -11.453, 9.327], [-2.765, -7.636, 9.336], [-2.765, -3.818, 9.336], [-2.765, -11.453, 9.336], [-4.049, -5.727, 10.686], [-4.049, -1.909, 10.686], [-4.049, -9.545, 10.686], [-1.35, -5.727, 10.686], [-1.35, -1.909, 10.686], [-1.35, -9.545, 10.686], [-2.718, -5.726, 12.05], [-2.706, -1.909, 12.042], [-2.716, -9.544, 12.048], [-2.702, -7.635, 12.047], [-2.702, -3.813, 12.046], [-2.702, -0.004, 12.045], [-0.044, -7.636, 12.06], [-0.044, -3.818, 12.061], [-0.044, 0.001, 12.061], [-1.453, -5.72, 13.507], [-1.422, -1.91, 13.521], [-1.451, -9.551, 13.505], [-4.157, -5.719, 13.277], [-4.109, -1.908, 13.358], [-4.152, -9.553, 13.284], [-5.266, -5.72, 14.747], [-5.263, -1.903, 14.765], [-5.263, -9.54, 14.75], [-0.044, -7.637, 14.747], [-0.056, -3.825, 14.766], [-0.061, 0.006, 14.764], [-2.634, -7.637, 14.798], [-2.661, -3.811, 14.778], [-2.664, -11.455, 14.767], [-3.87, -5.71, 15.785], [-4.017, -1.898, 16.007], [-3.882, -9.572, 15.806], [-6.576, -17.578, 17.568], [-6.567, -14.72, 17.637], [-6.566, -11.89, 17.638], [-6.582, -20.493, 17.579], [-9.291, -17.638, 17.734], [-9.272, -14.767, 17.716], [-9.272, -11.862, 17.715], [-9.296, -20.418, 17.73], [-7.927, -19.035, 19.609], [-7.924, -16.167, 19.605], [-7.912, -13.309, 19.614], [-7.924, -10.451, 19.603], [-5.256, -19.034, 19.612], [-5.248, -16.169, 19.617], [-5.232, -13.308, 19.632], [-5.246, -10.448, 19.618], [-6.583, -17.604, 21.542], [-6.583, -14.74, 21.542], [-6.583, -11.877, 21.542], [-6.583, -20.467, 21.542], [-9.283, -17.604, 21.542], [-9.283, -14.74, 21.542], [-9.283, -11.877, 21.542], [-9.283, -20.467, 21.542], [-7.933, -19.035, 23.488], [-7.933, -16.172, 23.488], [-7.933, -13.308, 23.488], [-7.933, -10.445, 23.488], [-5.234, -19.035, 23.488], [-5.234, -16.172, 23.488], [-5.234, -13.308, 23.488], [-5.234, -10.445, 23.488]]}, "structure_relaxed_by_DFT": {"cell_angstrom": [[-5.399, 0.0, 0.0], [0.0, -11.453, 0.0], [0.0, 0.0, 28.988]], "elements": ["O", "O", "O", "V", "V", "V", "O", "O", "O", "Sr", "Sr", "Sr", "O", "O", "O", "O", "O", "O", "V", "V", "V", "O", "O", "O", "Sr", "Sr", "Sr", "O", "O", "O", "O", "O", "O", "V", "V", "V", "O", "O", "O", "Sr", "Sr", "Sr", "O", "O", "O", "O", "O", "O", "V", "V", "V", "O", "O", "O", "Sr", "Sr", "Sr", "O", "O", "O", "Pd", "Pd", "Pd", "Pd", "Pd", "Pd", "Pd", "Pd", "Pd", "Pd", "Pd", "Pd", "Pd", "Pd", "Pd", "Pd", "Pd", "Pd", "Pd", "Pd", "Pd", "Pd", "Pd", "Pd", "Pd", "Pd", "Pd", "Pd", "Pd", "Pd", "Pd", "Pd"], "positions_angstrom": [[-1.288, -5.726, 5.5], [-1.288, -1.908, 5.5], [-1.288, -9.543, 5.5], [-2.525, -5.718, 6.653], [-2.525, -1.9, 6.653], [-2.525, -9.536, 6.653], [-2.823, -7.637, 6.605], [-2.823, -3.819, 6.605], [-2.823, -0.001, 6.605], [-0.014, -7.632, 6.672], [-0.014, -3.814, 6.672], [-0.014, -11.45, 6.672], [-1.47, -5.727, 8.088], [-1.47, -1.909, 8.088], [-1.47, -9.545, 8.088], [-4.181, -5.727, 7.831], [-4.181, -1.909, 7.831], [-4.181, -9.544, 7.831], [-0.019, -5.728, 9.356], [-0.019, -1.91, 9.356], [-0.019, -9.545, 9.356], [-0.011, -7.635, 9.327], [-0.011, -3.817, 9.327], [-0.011, -11.453, 9.327], [-2.765, -7.636, 9.336], [-2.765, -3.818, 9.336], [-2.765, -11.453, 9.336], [-4.049, -5.727, 10.686], [-4.049, -1.909, 10.686], [-4.049, -9.545, 10.686], [-1.35, -5.727, 10.686], [-1.35, -1.909, 10.686], [-1.35, -9.545, 10.686], [-2.731, -5.727, 12.043], [-2.715, -1.909, 12.034], [-2.729, -9.544, 12.041], [-2.716, -7.636, 12.045], [-2.714, -3.815, 12.039], [-2.714, -0.003, 12.038], [-0.052, -7.634, 12.053], [-0.052, -3.816, 12.059], [-0.052, -0.001, 12.059], [-1.475, -5.72, 13.504], [-1.444, -1.909, 13.502], [-1.472, -9.551, 13.502], [-4.184, -5.715, 13.262], [-4.14, -1.908, 13.343], [-4.179, -9.557, 13.269], [-5.299, -5.721, 14.736], [-5.284, -1.902, 14.761], [-5.295, -9.538, 14.735], [-0.068, -7.637, 14.722], [-0.095, -3.823, 14.762], [-0.1, 0.004, 14.762], [-2.659, -7.637, 14.785], [-2.677, -3.803, 14.759], [-2.678, -11.462, 14.754], [-3.88, -5.702, 15.741], [-4.012, -1.898, 15.963], [-3.895, -9.576, 15.764], [-6.506, -17.576, 17.481], [-6.573, -14.724, 17.576], [-6.573, -11.895, 17.581], [-6.505, -20.5, 17.496], [-9.213, -17.646, 17.681], [-9.279, -14.761, 17.662], [-9.279, -11.87, 17.66], [-9.21, -20.422, 17.681], [-7.893, -19.037, 19.538], [-7.902, -16.171, 19.534], [-7.914, -13.311, 19.544], [-7.902, -10.452, 19.534], [-5.223, -19.035, 19.542], [-5.223, -16.181, 19.542], [-5.236, -13.312, 19.562], [-5.221, -10.441, 19.542], [-6.572, -17.605, 21.443], [-6.572, -14.742, 21.443], [-6.572, -11.878, 21.443], [-6.572, -20.468, 21.443], [-9.272, -17.605, 21.443], [-9.272, -14.742, 21.443], [-9.272, -11.878, 21.443], [-9.272, -20.468, 21.443], [-7.922, -19.037, 23.389], [-7.922, -16.173, 23.389], [-7.922, -13.31, 23.389], [-7.922, -10.447, 23.389], [-5.222, -19.037, 23.389], [-5.222, -16.173, 23.389], [-5.222, -13.31, 23.389], [-5.222, -10.447, 23.389]]}, "notes_on_the_results": {"known_limit": "There is no Hubbard U, and no spin unless the metal is a magnet, so the oxide's metal ions at the cut face may be poorly described. "}, "run_times": ["search of a film's placings with PET-MAD (92 atoms): 84 s on 16 vCPUs (AMD EPYC).", "r²SCAN+rVV10 relaxation of a slab, 5 runs (32 to 92 atoms): 30 to 244 s each on 16 vCPUs (AMD EPYC, Intel Xeon)."]}